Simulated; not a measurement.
{"material": "amorphous Hf₈₉Al₁₁ oxynitride with 43% N", "nominal_atomic_percent": {"Al": 4.23, "Hf": 34.22, "N": 26.47, "O": 35.08}, "how_its_cells_were_made": "The learned potential PET-MAD-S 1.6 cooled 6 melts of about 99 atoms (starting temperature 4300 to 4500 K) at 95 to 290 K/ps, with its pressure corrected to DFT's, to 45% of their starting temperature, and then to 300 K in a few ps. VASP, in r²SCAN+rVV10 without spin, then relaxed each glass's atoms and volume at 0 K. Springs kept the hot anions from pairing. So fast a quench leaves more disorder than a real glass has, and the composition may really crystallise or unmix.", "cell": "Number 2 of 6. One cell's values scatter about the glass's.", "atoms_in_the_cell": {"Al": 4, "Hf": 34, "N": 26, "O": 35}, "structure": {"method": "A learned potential's quench, last relaxed in r²SCAN+rVV10 by our DFT code.", "cubic_cell_side_angstrom": 10.778, "positions_angstrom": {"Al": [[8.15, 10.14, 1.97], [8.91, 1.49, 5.9], [1.45, 2.33, 1.93], [4.93, 8.2, 7.25]], "Hf": [[2.43, 7.93, 4.28], [8.16, 7.43, 7.66], [1.56, 1.72, 6.4], [5.28, 8.47, 2.58], [9.22, 2.74, 2.59], [4.04, 2.65, 3.35], [1.13, 8.7, 7.34], [1.41, 0.8, 9.69], [0.43, 5.45, 1.91], [3.55, 5.57, 1.7], [10.51, 3.85, 7.87], [0.29, 10.48, 4.06], [2.53, 3.93, 9.86], [0.6, 6.64, 9.79], [10.68, 8.83, 1.27], [4.57, 2.91, 6.59], [6.05, 3.71, 1.21], [6.76, 8.44, 10.25], [3.48, 8.69, 10.37], [7.43, 2.16, 8.9], [8.11, 6.15, 2.77], [4.57, 0.66, 0.81], [7.12, 9.07, 5.18], [6.83, 1.18, 3.77], [9.4, 9.94, 9.36], [5.58, 6.01, 4.97], [5.55, 4.97, 8.84], [4.0, 10.71, 5.38], [8.27, 5.48, 10.57], [2.87, 5.91, 7.35], [10.26, 6.79, 5.39], [7.95, 4.14, 5.92], [1.89, 4.57, 4.74], [4.83, 0.18, 8.45]], "N": [[7.07, 3.87, 9.93], [5.24, 9.56, 0.81], [10.05, 6.77, 0.83], [5.12, 1.56, 4.81], [10.0, 5.84, 3.66], [6.75, 9.95, 3.23], [3.24, 10.75, 10.03], [8.77, 2.73, 7.29], [8.04, 4.36, 1.73], [1.06, 2.43, 8.4], [8.37, 2.59, 4.46], [6.33, 7.42, 6.29], [6.14, 4.38, 6.73], [5.67, 1.94, 2.1], [3.73, 4.04, 8.12], [8.56, 9.3, 0.38], [1.83, 5.42, 0.34], [3.39, 0.95, 7.19], [7.72, 9.19, 8.52], [1.46, 6.4, 5.81], [4.94, 4.49, 2.8], [4.95, 8.91, 8.97], [7.12, 6.56, 9.22], [2.86, 2.84, 5.22], [4.41, 4.44, 0.01], [10.28, 7.86, 8.27]], "O": [[4.13, 7.35, 1.06], [1.95, 6.23, 3.09], [1.46, 8.24, 0.11], [4.57, 6.57, 8.04], [1.3, 9.01, 2.87], [8.9, 1.04, 9.49], [7.29, 5.17, 4.33], [1.35, 5.16, 8.48], [7.81, 0.19, 5.5], [1.88, 2.35, 0.19], [3.94, 9.43, 3.74], [9.58, 9.6, 2.92], [3.02, 1.33, 2.2], [0.19, 10.52, 0.12], [6.74, 7.47, 3.7], [5.99, 1.7, 7.57], [5.77, 1.18, 10.03], [8.28, 1.14, 2.02], [0.56, 8.71, 5.34], [9.21, 5.58, 6.69], [10.78, 3.52, 1.58], [2.2, 3.77, 2.79], [4.22, 6.99, 3.71], [2.02, 0.1, 5.03], [3.25, 8.43, 6.28], [7.14, 6.93, 1.07], [0.5, 3.67, 5.96], [10.51, 0.83, 5.7], [5.46, 9.86, 6.48], [3.75, 5.19, 5.59], [0.62, 10.41, 8.17], [8.81, 8.19, 5.7], [2.25, 7.59, 8.65], [0.25, 1.42, 2.93], [9.87, 5.04, 9.46]]}}, "density": {"method": "The volume that VASP's r²SCAN+rVV10 gave after the learned potential's quench.", "known_error": "It was 4% from the measured density (root mean square) in 45 oxide glasses and dense films.", "g_per_cm3": 9.42}, "thermal_conductivity": {"method": "Calculated by the harmonic theory of Allen and Feldman, in r²SCAN+rVV10 without spin, by our plane-wave PAW DFT code. That relaxed the cell's atoms again at its volume, to 0.003 eV/Å, and found its force constants by perturbation theory, at 500 eV and Γ. They were interpolated to 4×4×4 wavevectors, with the long-ranged forces of the Born charges. A mode's diffusivity sums its couplings to the others by the heat flux, and we gave that sum's delta function a Gaussian's standard deviation of 1.2 meV, which is four spacings of the lower half of the modes. The modes have Bose–Einstein statistics, and the structure is frozen at every temperature. Anharmonicity, the long free paths of sound waves, any electrons' heat and a film's interfaces are left out.", "known_error": "It usually reads low, and it failed its check on films. For about 55 bulk oxide glasses at room temperature, it gave a median 0.8 of the measured value, and 0.65 to 1.1 for eight in ten. About a quarter of those were measured as diffusivities, which we multiplied by our own heat capacities. For 19 oxide and nitride films the median was 0.8 too, but that range was 0.5 to 1.6, and it predicted the changes between one laboratory's films no better than assuming none. In–Zn and In–Ga–Zn oxides read 0.45 to 0.75, and no oxide of Hf or Zr could be checked. Other temperatures are nearly unchecked, and the cold values can be much lower still, as Si₃N₄'s was at 100 K.", "at_300_k_w_per_m_k": 0.803, "along_x_y_and_z_at_300_k_w_per_m_k": [0.832, 0.782, 0.796], "by_temperature_w_per_m_k": {"100 K": 0.395, "150 K": 0.536, "200 K": 0.65, "250 K": 0.738, "300 K": 0.803, "400 K": 0.888, "500 K": 0.937, "600 K": 0.966}}, "dielectric_response": {"method": "Perturbation theory in r²SCAN+rVV10 by our DFT code, on a shifted 2×2×2 mesh, with the ions' part from the harmonic modes at Γ. One soft mode can dominate that part in a cell.", "known_error": "These weren't themselves checked against measurements. In 356 oxide cells both constants were a median 2% above those of a method in VASP, whose static constant erred by about 25% against measured oxides. That one was 1.6 to 1.8 times too high for five of nine films with much La or Zr, and only 0.4 to 0.6 of the four highest measured constants, those of Nb₂O₅, SrTa₂O₆, LaLuO₃ and a bismuth borate.", "electronic_dielectric_constant": 5.5, "static_dielectric_constant": 21.2, "mean_born_charges_e": {"Al": 3.04, "Hf": 4.77, "N": -3.22, "O": -2.59}}, "notes_on_the_results": {"remarks": ["1 of the 6 melts showed Bragg peaks at first, and ended amorphous only when cooled again, faster."]}, "run_times": ["r²SCAN+rVV10 relaxation, perturbation theory with a field and Allen–Feldman sums in our DFT code (99 atoms): 922 s on 16 vCPUs (AMD EPYC)."]}